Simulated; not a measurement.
{"formula": "ZrTi2Pd8", "space_group": "C2/m", "property": "relaxed structure and formation energy", "method": {"name": "r²SCAN", "program": "dft", "known_error": "On alloys and other crystals with few anions or none in our tests, it missed measured formation enthalpies by 0.05 eV per atom and volumes by 1.5% on average. Its competing phases and elements may have used any of our builds. Put on one zero, their energies agreed within 0.13 meV per atom in nine of ten, but about one magnetic run in fifty ended in another state."}, "notes": ["A learned potential took the relaxation's first steps, and DFT finished it. No distortion of lower symmetry was looked for, except any that an order of spins or orbitals brings, so the crystal may be unstable against one.", "The hull is built from a list of measured and predicted phases of these elements, in the same method. Most of those were relaxed by a learned potential and then loosely by DFT, which in a few left the potential's cell as it was.", "In our tests the cohesive energies of 22 transition metals missed by 0.4 eV per atom on average, and a compound carries its elements' errors in proportion.", "The states at the Fermi level are averaged over about 0.1 eV.", "A label such as Pd1 counts that element's sites, in the structure's order.", "The formation energy is relative to ω-Zr (lower in r²SCAN than its usual form), ω-Ti (lower in r²SCAN than its usual form) and fcc Pd (ferromagnetic in r²SCAN, unlike the real metal; the moments lower that metal by about 10 meV per Pd atom).", "Our list of phases has no other structure of this formula, so none was compared."], "structure": {"cell": {"a": 14.079, "b": 3.973, "c": 6.442, "beta": 108.97}, "sites": [["Zr", "2a", 0, 0, 0], ["Ti", "4i", 0.2809, 0, 0.3376], ["Pd", "4i", 0.106, 0, 0.4598], ["Pd", "4i", 0.1807, 0, 0.9152], ["Pd", "4i", 0.3524, 0, 0.7968], ["Pd", "4i", 0.4586, 0, 0.2743]], "relaxed_in": "r²SCAN", "before_relaxation": {"source": "a calculated one from the Alexandria database", "space_group": "C2/m", "cell": {"a": 14.208, "b": 4.007, "c": 6.478, "beta": 108.7}, "sites": [["Zr", "2a", 0, 0, 0], ["Ti", "4i", 0.2804, 0, 0.3379], ["Pd", "4i", 0.1055, 0, 0.4599], ["Pd", "4i", 0.1809, 0, 0.9151], ["Pd", "4i", 0.3525, 0, 0.7964], ["Pd", "4i", 0.4582, 0, 0.2742]]}}, "values": {"formation_energy_eV_per_atom": -0.66, "energy_above_hull_meV_per_atom": 65, "cohesive_energy_eV_per_atom": 5.01, "band_gap_eV": 0.0, "states_at_fermi_level_per_eV_per_atom": 0.57, "unenhanced_sommerfeld_coefficient_mJ_per_K2_per_mol_of_atoms": 1.34, "density_g_per_cm3": 10.12, "volume_Å3_per_atom": 15.49, "magnetic_order": "none", "dimensions_of_bonding": 3, "is_polar": false, "nearest_neighbours_Å": {"Ti–Pd": 2.61, "Zr–Pd": 2.77}, "neighbours": {"Zr": "12 Pd at 2.77 to 2.86 Å [cuboctahedron]", "Ti": "10 Pd at 2.61 to 2.82 Å and 2 Ti at 3.20 Å [cuboctahedron]", "Pd1": "3 Ti (2 at 2.61 and 1 at 2.82 Å), 8 Pd at 2.77 to 3.19 Å and 1 Zr at 2.85 Å", "Pd2": "3 Ti (1 at 2.63 and 2 at 2.73 Å), 8 Pd at 2.75 to 2.86 Å and 1 Zr at 2.77 Å [cuboctahedron]", "Pd3": "3 Ti (2 at 2.68 and 1 at 2.80 Å), 7 Pd at 2.76 to 2.95 Å and 2 Zr at 2.86 Å [cuboctahedron]", "Pd4": "1 Ti at 2.66 Å, 9 Pd at 2.76 to 2.95 Å and 2 Zr at 2.84 Å [cuboctahedron]"}, "shortest_distances_of_other_pairs_Å": {"Zr–Ti": 3.84, "Zr–Zr": 3.97}, "lowest_mixture_of_other_formulas": [{"formula": "TiPd3", "space_group": "P6_3/mmc", "share_of_atoms": 0.364, "formation_energy_eV_per_atom": -0.658, "structure_is_from": "the Materials Project"}, {"formula": "ZrPd3", "space_group": "P6_3/mmc", "share_of_atoms": 0.364, "formation_energy_eV_per_atom": -0.847, "structure_is_from": "the Materials Project"}, {"formula": "TiPd2", "space_group": "Immm", "share_of_atoms": 0.273, "formation_energy_eV_per_atom": -0.649, "structure_is_from": "the Materials Project"}], "energy_above_that_mixture_meV_per_atom": 65}, "notes_on_the_results": {"notes": ["No lower state came from starting with parallel or opposed spins."]}, "run_times": {"relaxation_and_ground_state": ["The learned potential PET-MAD, first guess at the structure, which DFT may not use (11 atoms): 15 s on 4 vCPUs (AMD EPYC).", "r²SCAN single point, 4 runs (11 atoms): from 17 s (200 k-points, light settings) to 21 s (72 k-points, spin-polarised) on 4 vCPUs (Intel Xeon), summing to 75 s.", "r²SCAN single point, 9 runs: from 10 s (11 atoms, 200 k-points, spin-polarised, light settings) to 53 s (22 atoms, 120 k-points, spin-polarised, light settings) on 16 vCPUs, summing to 3.3 min.", "r²SCAN relaxation (11 atoms, 240 k-points, 5 steps): 21 s on 16 vCPUs (Intel Xeon).", "r²SCAN single point with band energies (11 atoms, 288 k-points, bands at 348 k-points): 25 s on 16 vCPUs (Intel Xeon).", "Together these used 71 vCPU-minutes."]}}